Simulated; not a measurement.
{"formula": "La6P5Te", "space_group": "C2/m", "property": "plasma frequency and Fermi velocity", "method": {"name": "r²SCAN+rVV10", "program": "The DFT code and BoltzTraP2 26.3.1", "known_error": "In our tests on 28 metals, its plasma frequencies missed the measured ones by 13% in the median and were mostly too high, most of all in the magnets Fe and FeSn, at 1.7 and 2.6 times the measured."}, "notes": ["BoltzTraP2 interpolated the bands from 183 irreducible k-points. The sums over the Fermi surface are at 300 K, without spin–orbit coupling. The plasma frequency is Drude's, unscreened. All electrons are taken to have one mean free path λ, which isn't calculated. Correlations that make electrons heavier are left out."], "values": {"plasma_frequency_eV": 2.78, "rms_fermi_velocity_1e5_m_per_s": 6.38, "resistivity_times_mean_free_path_1e-16_ohm_m2": 41.1, "lowest_plasma_frequency_eV": 2.68, "highest_plasma_frequency_eV": 2.9, "resistivity_times_mean_free_path_along_best_axis_1e-16_ohm_m2": 37.5, "resistivity_times_mean_free_path_along_worst_axis_1e-16_ohm_m2": 43.8}, "structure": {"cell": {"a": 7.496, "b": 12.975, "c": 7.483, "beta": 109.55}, "sites": [["La", "4i", 0.2374, 0, 0.7596], ["La", "8j", 0.2388, 0.175, 0.2422], ["P", "2a", 0, 0, 0], ["P", "4g", 0, 0.337, 0], ["P", "4h", 0, 0.1672, 0.5], ["Te", "2d", 0, 0.5, 0.5]], "relaxed_in": "r²SCAN+rVV10", "starting_structure": "a calculated one from the Alexandria database"}, "ground_state": {"method": "r²SCAN+rVV10", "program": "dft", "energy_above_hull_meV_per_atom": 4, "magnetic_order": "none"}, "notes_on_the_results": {"notes": ["The plasma frequency is 2.90 eV at 13° from the normal to the bc plane, 2.76 along b and 2.68 at 13° from c, with a root mean square of 2.78. On their own k-mesh, these sums have 0.21 states per eV and atom at the Fermi level.", "The resistivity times λ is 37.5 × 10⁻¹⁶ Ω m² at 12° from the normal to the bc plane, 42.4 along b and 43.8 at 12° from c, with a harmonic mean of 41.1."]}, "run_times": {"this_property": ["r²SCAN+rVV10 single point with band energies, 3 runs (12 atoms, 135 k-points): from 17 s (bands at 77 k-points) to 47 s (bands at 320 k-points) on 16 vCPUs (AMD EPYC), summing to 87 s.", "BoltzTraP2, band interpolation and Boltzmann transport, 2 runs (12 atoms, 3 bands): 3 s (77 irreducible k-points) and 4 s (183 irreducible k-points) on 4 vCPUs (Intel Xeon).", "Together these used 24 vCPU-minutes."]}}